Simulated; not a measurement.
{"formula": "HgCdIn2I4", "space_group": "C2/m", "property": "Bader charges", "method": {"name": "r²SCAN+rVV10, with Bader's analysis of the density", "program": "our DFT code", "known_error": "In our tests on over 100 crystals, our DFT code's and VASP's mean charges of an element differed by 0.01 e in the median, and by about 0.3 e at most, in perchlorates, where our DFT code's match a calculation with all the electrons."}, "notes": ["A Bader charge is not an oxidation state: in a salt it's usually smaller, and in an alloy it also counts how the atoms share the space.", "Our own script averages the atoms' charges, and gives any maximum of the density on a bond between two like atoms of a non-metal or metalloid to those atoms.", "The values leave out spin–orbit coupling."], "caution": "The crystal's structure or ground state is in some doubt; see the notes after the results.", "values": {"mean_charges_e": {"Hg": -0.09, "Cd": 0.89, "In": 0.65, "I": -0.53}, "mean_basin_volumes_Å3": {"Hg": 34.8, "Cd": 18.8, "In": 27.6, "I": 42.0}}, "structure": {"cell": {"a": 13.864, "b": 4.482, "c": 9.854, "beta": 115.26}, "sites": [["Hg", "2a", 0, 0, 0], ["Cd", "2d", 0, 0.5, 0.5], ["In", "4i", 0.3243, 0, 0.8061], ["I", "4i", 0.1218, 0, 0.439], ["I", "4i", 0.3454, 0, 0.1821]], "relaxed_in": "r²SCAN+rVV10", "starting_structure": "a calculated one from the Alexandria database"}, "ground_state": {"method": "r²SCAN+rVV10", "program": "our DFT code", "energy_above_hull_meV_per_atom": 23, "magnetic_order": "none"}, "notes_on_the_results": {"notes": ["The remaining notes are on the crystal's structure and ground state.", "At its size, the gap in r²SCAN+rVV10 is typically 20 to 40% too narrow, by our tests, and can be under half the real one."]}, "run_times": {"this_property": ["Our DFT code, r²SCAN+rVV10 single point with Bader charges (8 atoms, 144 k-points): 49 s on 4 vCPUs (Intel Xeon)."]}}